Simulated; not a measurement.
{"formula": "Mg5TeSe4", "space_group": "I-4m2", "property": "band gap under pressure", "method": {"name": "r²SCAN+rVV10, from cells of slightly less and more volume with the shape and atoms relaxed, at 0 K", "program": "dft", "known_error": "In our tests of r²SCAN on nine mostly stiff crystals without moments, the gap's dE/d ln V was on average 1.0 eV from the measured one and its dE/dP 7 meV per GPa, though a soft crystal's error per GPa can be many times that."}, "notes": ["The slopes leave out spin–orbit coupling, which can change them.", "The remaining notes are on the crystal's structure and ground state.", "The gap in r²SCAN+rVV10 is typically 20 to 30% too narrow, by our tests."], "values": {"gap_slope_with_pressure_meV_per_GPa": 66.7, "gap_slope_with_log_volume_eV": -3.2, "least_direct_gap_slope_with_log_volume_eV": -3.49, "hydrostatic_bulk_modulus_GPa": 48.0}, "structure": {"cell": {"a": 4.274, "c": 29.983}, "sites": [["Mg", "2a", 0, 0, 0], ["Mg", "4e", 0, 0, 0.1925], ["Mg", "4e", 0, 0, 0.404], ["Te", "2c", 0, 0.5, 0.25], ["Se", "4f", 0, 0.5, 0.048], ["Se", "4f", 0, 0.5, 0.6441]], "relaxed_in": "r²SCAN+rVV10", "starting_structure": "a calculated one, made by putting other elements into a structure from the Materials Project or the Crystallography Open Database and relaxing it with the learned potential PET-OMat"}, "ground_state": {"method": "r²SCAN+rVV10", "program": "dft", "energy_above_hull_meV_per_atom": 31, "band_gap_eV": 2.5, "band_gap_with_spin_orbit_eV": 2.43, "magnetic_order": "none"}, "notes_on_the_results": {"notes": ["With 2% less and more volume (steps of 0.02 in ln V), and the shape and atoms relaxed, the pressure changes by +1.00 and −0.92 GPa, which is a bulk modulus of 48.0 GPa. Each 1% of volume changes a by 0.31% and c by 0.37%.", "The r²SCAN+rVV10 gap changes by +62 meV when squeezed and by −67 meV when stretched, so dE/d ln V is −3.20 eV and dE/dP is 66.7 meV per GPa.", "The least direct gap changes by +68 meV when squeezed and by −72 meV when stretched, so its dE/d ln V is −3.49 eV and its dE/dP is 72.7 meV per GPa."]}, "run_times": {"this_property": ["r²SCAN+rVV10 relaxation in a fixed cell, 7 runs (10 atoms, 144 k-points): from 10 s (1 step) to 35 s (3 steps) on 16 vCPUs, summing to 2.9 min.", "r²SCAN+rVV10 single point with band energies, 3 runs (10 atoms, 49 k-points, bands at 35 k-points): 27 s each on 4 vCPUs (AMD EPYC), summing to 81 s.", "Together these used 52 vCPU-minutes."]}}